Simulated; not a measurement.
{"formula": "NiPtCu", "space_group": "Imm2", "property": "orbital make-up of the electronic states", "method": {"name": "r²SCAN, with Löwdin's projections of the states", "program": "our DFT code", "known_error": "In our tests on 61 crystals, our DFT code and VASP agreed within 0.05 eV on a centre and 1 point on a share nine times in ten, but another choice of orbitals often changes a share by 10 to 60% of itself, and typically moves a centre by 0.1 eV, or by 0.3 for an early metal's d and 0.7 for a metal's p."}, "notes": ["Our DFT code projects the states on free atoms' orbitals, made orthogonal by Löwdin's method, and our own script averages over energy, so counts and shares are approximate.", "A shell's centre is the mean energy of the middle 80% of its filled states, over all its element's atoms, and its marks are the means around their 10% and 90% points. Its count includes its share of the bonds, so a formally empty shell has one too.", "Energies are from the Fermi level, and states are counted down to −12 eV. A shell may have gaps between its marks, so its centre is a mean and needn't be a level. Weight in a distant band can pull a mark far out, and the centre too.", "Densities of states are of both spins, and are converged to about 5%, except beside narrow peaks and in dips. Those at the Fermi level are averaged over about 0.1 eV, so beside a steep edge they take in its tail.", "The rest of the states lies in shells that aren't named, such as most elements' outer s, or in no orbital, as between the atoms. Most metals' empty p shells aren't projected on, so their neighbours' counts and shares take in part of that weight.", "These states are calculated without spin–orbit coupling, which would split Pt 5d.", "The remaining notes are on the crystal's structure and ground state.", "r²SCAN can give a metal moments that are too large, or that the real one lacks, and can choose the wrong order."], "values": {"filled_shells": {"Ni 3d": {"electrons_per_atom": 8.7, "centre_eV": -2.2, "lower_mark_eV": -4.4, "upper_mark_eV": -0.7}, "Pt 5d": {"electrons_per_atom": 9.1, "centre_eV": -3.61, "lower_mark_eV": -5.8, "upper_mark_eV": -1.0}, "Cu 3d": {"electrons_per_atom": 9.7, "centre_eV": -2.77, "lower_mark_eV": -4.6, "upper_mark_eV": -1.3}}, "states_at_the_fermi_level_per_eV_per_atom": 0.73, "mean_states_per_eV_per_atom_in_ranges_from_the_fermi_level": {"−1.5 to 0 eV": 1.38, "−0.3 to 0 eV": 0.55, "0 to 0.3 eV": 0.95, "0 to 1.5 eV": 0.48}, "shares_at_the_fermi_level_percent": {"Ni 3d": 55, "Pt 5d": 22, "Cu 3d": 7, "the rest": 15}, "states_at_the_fermi_level_per_eV_per_atom_of_its_element": {"Ni 3d": 1.21, "Pt 5d": 0.49, "Cu 3d": 0.16}}, "structure": {"cell": {"a": 2.698, "b": 3.622, "c": 7.796}, "sites": [["Ni", "2a", 0, 0, 0], ["Pt", "2a", 0, 0, 0.3334], ["Cu", "2a", 0, 0, 0.6644]], "relaxed_in": "r²SCAN", "starting_structure": "a calculated one from the Alexandria database"}, "ground_state": {"method": "r²SCAN", "program": "our DFT code", "energy_above_hull_meV_per_atom": 54, "magnetic_order": "ferromagnetic"}, "notes_on_the_results": {"notes": ["Within 1.5 eV of the Fermi level the density of states, per eV and atom and averaged over about 0.1 eV, is highest (2.26) at −1.35 eV. Within 1.5 eV of the Fermi level it is lowest (0.24) at the upper end of that range."]}, "run_times": {"this_property": ["Our DFT code, r²SCAN single point with density of states (3 atoms, 14×14×14 k-mesh, 26×26×26 k-mesh for the density of states, spin-polarised): 47 s on 16 vCPUs (AMD EPYC)."]}}